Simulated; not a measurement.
{"formula": "Ag2Au4Zn3", "space_group": "C2/m", "property": "optical response and colour of a metal", "method": {"name": "r²SCAN", "program": "dft", "known_error": "In our tests on 21 metals, its reflectance near 633 nm missed the measured one by 4 percentage points in the median, but by 19 to 28 in copper, TiN and AuAl₂, and in an earlier test by 38 in VN."}, "notes": ["The spectrum is that of independent particles, without local fields or spin–orbit coupling. The free electrons' damping isn't calculated, but taken as 0.1 eV. The transitions between bands are smeared by 0.1 eV, and their lifetimes, which would smooth peaks and dips, are left out.", "A reflectance is a flat surface's at normal incidence, and the colour is that of its mirror reflection in daylight. They and ε are means over polarisations. The film is free-standing and has that mean ε, and the sunlight is AM1.5G. The sphere is far smaller than the wavelength, and a value for a range is a mean over photon energy.", "r²SCAN puts the filled d bands of Ag and Au too high, so any transitions from them begin too low, in a true metal by some tenths of an eV.", "The lowest plasmon is taken as the first energy at which ε₁ rises through zero with an ε₂ under 2, or under 5 if that zero is sharp."], "structure": {"cell": {"a": 9.189, "b": 4.186, "c": 8.345, "beta": 114.26}, "sites": [["Ag", "4i", 0.3271, 0, 0.772], ["Au", "4i", 0.0247, 0, 0.3414], ["Au", "4i", 0.3281, 0, 0.1189], ["Zn", "2a", 0, 0, 0], ["Zn", "4i", 0.3424, 0, 0.4458]], "relaxed_in": "r²SCAN", "starting_structure": "a calculated one from the Alexandria database"}, "values": {"unscreened_plasma_energy_of_free_electrons_eV": 7.53, "least_unscreened_plasma_energy_over_polarisations_eV": 7.28, "polarisation_of_plasmon_and_onset": "none, as they are those of the mean ε", "lowest_plasmon_eV": null, "interband_onset_eV": null, "reflectance_percent": {"450 nm": 63, "550 nm": 74, "633 nm": 83, "650 nm": 84}, "permittivity_at_633_nm": {"ε1": -17, "ε2": 8.0}, "interband_ε2": {"0.5 eV": 71, "0.75 eV": 60, "1 eV": 41, "1.25 eV": 26, "1.5 eV": 13, "2 eV": 7.2, "3 eV": 6.6, "5 eV": 4.1}, "plasmonic_quality_−ε1/ε2_at_633_nm": 2.2, "colour_CIELAB": {"L*": 89, "a*": 3, "b*": 9, "C*": 10}, "sunlight_absorbed_by_an_opaque_piece_percent": 19, "daylight_through_a_10_nm_film_percent": 37, "width_of_hyperbolic_range_eV": 0.0, "absorption_of_a_small_sphere_in_water_um2_per_um3": {"400 to 700 nm": 22, "700 to 1350 nm": 1.6}, "mean_interband_ε2_from_800_to_2500_nm": 40}, "ground_state": {"method": "r²SCAN", "program": "dft", "energy_above_hull_meV_per_atom": 29, "magnetic_order": "none"}, "notes_on_the_results": {"notes": ["The free electrons' plasma energy is 7.53 eV (7.7 along b, 7.6 at 22° from c and 7.3 at 46° from a). The mean ε₁ first rises through zero at 6.81 eV, but with an ε₂ of 3.5 that is too damped to count as a plasmon. With such a loss a zero counts only if its width is under a fifth of its energy, and this one's width is more than that energy. The mean ε has no plasmon up to 23 eV.", "The mean ε₂ of the transitions between bands is already over 1 at 0.3 eV, the lowest energy that is looked at, so no onset is given.", "At 633 nm, depending on the polarisation, the reflectance runs from 79 to 86%, a contrast of 8 points by the unrounded values.", "The absorption of a small sphere of it in water has no strong, clear peak between 0.5 and 5 eV, but rises to 101 μm² per μm³ by 5 eV. The sphere's plasmon needs ε₁ near −3.5 and a small ε₂.", "From 6.49 eV to 7.20 eV, ε₁ is negative for one polarisation and positive for another. But to count as hyperbolic it has to be larger in size than ε₂ in both, and no such range is 0.05 eV wide. Within that stretch it comes nearest at 6.79 eV, where ε is −0.09 + 3.6i at 5° from a and 0.08 + 3.3i nearly perpendicular to the ab plane."]}, "run_times": {"this_property": ["r²SCAN single point with independent-particle optics (9 atoms, 480 k-points, 240-point k-mesh for the optics, 122 bands, k·p interpolation between the k-points): 43 s on 16 vCPUs (AMD EPYC)."]}}